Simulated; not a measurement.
{"material": "amorphous Si₆₀Al₁₈Zr₁₃Mg₉ oxide", "family": "silicate glasses and oxynitrides", "design": {"base": "Si", "second": "Al", "second_percent": 18, "third": "Zr", "third_percent": 13, "fourth": "Mg", "fourth_percent": 9, "nitrogen": 0}, "nominal_atomic_percent": {"Al": 6.38, "Mg": 3.19, "O": 64.54, "Si": 21.28, "Zr": 4.61}, "method": "The learned potential PET-MAD-S 1.6 cooled 6 melts of about 99 atoms (starting temperature 4000 to 4400 K) at 88 to 97 K/ps, with its pressure corrected to DFT's, to 45% of their starting temperature, and then to 300 K in a few ps. r²SCAN+rVV10 then relaxed each glass's atoms and volume at 0 K. Springs kept the hot anions from pairing. So fast a quench leaves more disorder than a real glass has, and the composition may really crystallise or unmix. VASP then calculated the cells in r²SCAN+rVV10 at one k-point, without spin. A cell counts as relaxed if no force is over 0.15 eV/Å. A learned potential proposes how the ions follow a strain or a field, and directions in which it slides are pinned. That can leave one cell's modulus a fifth too high. The moduli are Voigt's averages, an upper bound. Neighbours are counted within 1.32 times the cation's usual distance to its three nearest anions, and their means are over the cations. The mean bond length averages each kind of bond's median. The formation energy is from the elements' crystals and molecules, whose runs had their own cutoff and k-meshes, with no correction. The electrons' responses are plain r²SCAN's. The spectrum is of independent electrons on a finer mesh, with the empty bands raised by HSE06's shift. Tauc's line is fitted where α is 30,000 to 200,000 per cm, and no gap is given where it ends well below the cells' lowest transitions. The index is at 633 nm, from ε∞ in a finite field, with that spectrum's dispersion.", "check_against_measurements": {"summary": "Against measurements on dense films and bulk glasses of oxides and oxynitrides, this method's mean error, and its root-mean-square error in a change, were: density 1% low and 5% (45 cases); Young's modulus 18% low and 21% (29 cases); index 1% high and 3% (34 cases); dielectric constant κ 3% low and 37% (76 cases); Tauc gap 13% low and 23% (31 cases, and 1 with no value). Over amorphous materials of all sorts, they were 1% high and 2% for 50 bond lengths, and 1% high and 13% for 53 coordination numbers. No formation energy or thermal conductivity was compared.", "properties": {"density": {"bar": "met", "least_change_taken_as_resolved": "12%"}, "Young's modulus": {"bar": "missed, with an error in a change of 21% (23% among films), against a bar of 11% and 64% for predicting no change", "least_change_taken_as_resolved": "26%"}, "refractive index": {"bar": "missed, with an error in a change of 4.1% among films, against a bar of 3.5% and 19% for predicting no change", "least_change_taken_as_resolved": "7%"}, "dielectric constant κ": {"bar": "missed, with an error in a change of 37% (45% among films), against a bar of 15% and 90% for predicting no change", "least_change_taken_as_resolved": "45%"}, "Tauc gap": {"bar": "missed, with an error in a change of 23%, against a bar of 9% and 39% for predicting no change", "least_change_taken_as_resolved": "26%"}, "mean bond length": {"bar": "missed, with an error in a change of 2.7% among films, against a bar of 2% and 22% for predicting no change", "least_change_taken_as_resolved": "4%"}, "mean coordination number": {"bar": "missed, with an error in a change of 13% (15% among films), against a bar of 10% and 69% for predicting no change", "least_change_taken_as_resolved": "17%"}}}, "density_g_per_cm3": {"mean": 2.862, "standard_error": 0.034, "cells": 6}, "youngs_modulus_gpa": {"mean": 86.445, "standard_error": 4.045, "cells": 6}, "refractive_index": {"mean": 1.604, "standard_error": 0.009, "cells": 4}, "static_dielectric_constant": {"mean": 6.221, "standard_error": 0.23, "cells": 4}, "tauc_gap_ev": {"mean": 5.928, "standard_error": 0.134, "cells": 4}, "mean_coordination": {"mean": 4.371, "standard_error": 0.039, "cells": 6}, "mean_bond_length_angstrom": {"mean": 1.78, "standard_error": 0.006, "cells": 6}, "formation_energy_ev_per_atom": {"mean": -3.067, "standard_error": 0.007, "cells": 6}, "reuss_lower_bound_on_youngs_modulus_gpa": 81.208, "neighbours": {"Al": {"O": {"number": 4.289, "median_distance_angstrom": 1.781}}, "Mg": {"O": {"number": 4.789, "median_distance_angstrom": 2.058}}, "O": {"Al": {"number": 0.427, "median_distance_angstrom": 1.781}, "Mg": {"number": 0.238, "median_distance_angstrom": 2.058}, "Si": {"number": 1.325, "median_distance_angstrom": 1.624}, "Zr": {"number": 0.414, "median_distance_angstrom": 2.12}}, "Si": {"O": {"number": 4.016, "median_distance_angstrom": 1.624}}, "Zr": {"O": {"number": 5.852, "median_distance_angstrom": 2.12}}}, "spectrum": {"note": "Near and below the gap it includes the defect states that so fast a quench leaves.", "photon_energy_ev": [4.9, 5.4, 5.9, 6.4, 6.9, 7.4, 7.9, 8.4, 8.9], "epsilon_2": [0.0, 0.006, 0.042, 0.125, 0.358, 0.776, 1.162, 1.226, 1.276]}, "notes_on_the_results": {"remarks": ["HSE06's highest filled and lowest empty levels at Γ, which may be a defect's, lie 5.00, 5.19, 5.18, 5.91 eV apart in the cells. It puts the six levels on each side of the gap 1.23 eV further apart, on average, than r²SCAN does.", "Tauc's line is fitted to the cells' mean r²SCAN spectrum of independent electrons, raised by that much, where α is 30,000 to 200,000 cm⁻¹. α first reaches 10,000 cm⁻¹ at 6.20 eV and 100,000 cm⁻¹ at 7.15 eV.", "The cells' own indices are 1.599, 1.583, 1.612, 1.624, and those cells' mean density is 2.833 g/cm³."]}, "run_times": ["melt and quench on the learned potential PET-MAD-S 1.6 (with VASP's single points, to correct its pressure), 6 runs (96 to 101 atoms): 2,696 to 6,719 s each on 4 vCPUs (AMD EPYC, Intel Xeon).", "r²SCAN+rVV10 relaxation in VASP, 6 runs (96 to 101 atoms): 297 to 882 s each on 16 vCPUs (AMD EPYC, Intel Xeon).", "r²SCAN response to a field in VASP, 4 runs (96 to 99 atoms): 1,029 to 1,917 s each on 16 vCPUs (AMD EPYC).", "r²SCAN response to a field in VASP (again, by damped steps, as the Born charges had missed their sum rule) (99 atoms): 2,568 s on 16 vCPUs (AMD EPYC).", "r²SCAN+rVV10 force constants in VASP, 4 runs (96 to 99 atoms): 370 to 912 s each on 16 vCPUs (AMD EPYC, Intel Xeon).", "r²SCAN+rVV10 elastic constants in VASP, 6 runs (96 to 101 atoms): 657 to 1,467 s each on 16 vCPUs (AMD EPYC, Intel Xeon).", "HSE06 levels in VASP, 4 runs (96 to 99 atoms): 139 to 175 s each on 16 vCPUs (AMD EPYC).", "r²SCAN optical spectrum in VASP, 4 runs (96 to 99 atoms): 580 to 753 s each on 16 vCPUs (AMD EPYC)."]}